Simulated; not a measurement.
{"formula": "AgMoO3F", "space_group": "P2_1/m", "property": "lattice thermal conductivity", "of": {"temperature_K": 300}, "method": {"name": "the phonons' Boltzmann equation by relaxation times, with three-phonon and isotope scattering, and wave-like tunnelling between branches, on forces from r²SCAN", "program": "The DFT code and phono3py 4.13, with our own scripts for the force constants", "known_error": "In our tests near 300 K, some in PBEsol, crystals that were too anharmonic for this method or had imaginary modes came out at 0.3 to 4 times the measured value."}, "notes": ["The crystal is taken as perfectly ordered, and any mixing of its elements on one kind of site, as in a solid solution, would usually lower the conductivity, and greatly if their masses differ widely.", "Wavevectors q are in the reciprocal axes of the conventional cell.", "The remaining notes are on the crystal's structure and ground state.", "r²SCAN puts Cu's and Ag's filled d levels too high, so such a compound's gap is typically 0.8 to 1.5 eV too narrow, and can close."], "caution": "Some of these results are doubtful; see the notes after them.", "structure": {"cell": {"a": 6.751, "b": 3.692, "c": 7.683, "beta": 117.95}, "sites": [["Ag", "2e", 0.0843, 0.25, 0.1806], ["Mo", "2e", 0.4271, 0.25, 0.7841], ["O", "2e", 0.2874, 0.25, 0.5348], ["O", "2e", 0.5695, 0.25, 0.1394], ["O", "2e", 0.7096, 0.25, 0.8331], ["F", "2e", 0.1407, 0.25, 0.8147]], "relaxed_in": "r²SCAN", "starting_structure": "a guess, made by putting other elements into another crystal's structure, and relaxing or resizing it with learned potentials"}, "values": {"conductivity_W_per_m_K": null}, "ground_state": {"method": "r²SCAN", "program": "dft", "energy_above_hull_meV_per_atom": 0, "magnetic_order": "none"}, "notes_on_the_results": {"notes": ["The conductivity isn't settled, since the fitted force constants give imaginary phonons, among them one of 18i cm⁻¹ at q = (0, 0, 1/2) (in the Brillouin zone of P2_1/m), moving the atoms mostly along a, with 40% of its kinetic energy on Ag, 36% on Mo and 18% on O, so the crystal may be unstable at 0 K in this method, though the error from the fit or the k-points can be as large in a soft mode.", "With the imaginary modes simply left out, phono3py gives 2.0 W/(m K) at 300 K, as a mean over directions, with principal values from 0.87 to 3.7. That is by relaxation times and tunnelling, and without four-phonon scattering. It may be far off, and counts as no value. In our test in DFT, five real crystals with modes of up to 110i cm⁻¹ came out at 0.3 to 1.9 times their measured conductivities.", "In its harmonic spectrum, by frozen waves, a mode at Γ or on the zone's boundary is too soft, beside the calculation's noise, to be sure of its frequency or that it's real.", "The remaining notes are on the crystal's structure and ground state.", "The crystal's relaxation moved far from the starting structure."]}, "run_times": {"this_property": ["Drawing of randomly displaced supercells: 2 s on 4 vCPUs (AMD EPYC).", "r²SCAN single point, 100 runs: from 15 s (48 atoms, 4 k-points) to 46 s (48 atoms, 2×2×2 k-mesh) on 4 vCPUs (AMD EPYC), summing to 42 min.", "r²SCAN single point, 22 runs: from 9 s (60 atoms, 2×2×2 k-mesh) to 20 s (60 atoms, 12 k-points) on 16 vCPUs, summing to 5.2 min.", "r²SCAN DFPT permittivity and Born charges with their ground state (12 atoms, 96 k-points, further k-points of its own for the field's response): 20 s on 16 vCPUs (AMD EPYC).", "phono3py, harmonic phonons, after a fit of force constants to given forces (12 atoms, 735 q-points): 59 s on 16 vCPUs (Intel Xeon).", "phono3py, phonon Boltzmann transport by relaxation times with three-phonon scattering, after a fit of force constants to given forces (12 atoms, 735 q-points): 2.7 min on 16 vCPUs (Intel Xeon).", "Together these used 5.3 vCPU-hours."]}}